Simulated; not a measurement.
{"material": "PdGa on SiGe(110)", "family": "metallic compounds on silicon and germanium", "design": {"semiconductor": "SiGe", "face": "(110)", "contact": "PdGa"}, "name": "PdGa on SiGe(110)", "semiconductor": "SiGe", "semiconductor_face": "(110)", "contact": "PdGa", "contact_structure": "relaxed from COD 8103055", "contact_space_group": "P2_13", "spin": "none, so any magnetic order is left out", "terminating_element": null, "segregated_element": null, "method": "Periodic cells of alternating semiconductor and contact, each with two interfaces and its own orientation of the contact, which takes the strain. The learned potential PET-MAD chose each cell's endings and arrangement. Our DFT code then relaxed all but the semiconductor's middle in r²SCAN (PAW, 480 eV). A barrier joins r²SCAN's Fermi level to the bulk's HSE06 band edges through the electrostatic potential in that middle, with spin–orbit coupling in the valence edge. It and the interface energy are means of the cell's two interfaces. The interface energy is against the bulk semiconductor and the strained contact, whose strain energy is the learned potential's, at the chemical potentials given, which are in the middle of any range that is left free, and against the pure element for any added atoms. That with no reservoir has each cell at the potentials that favour it least, of those that the two crystals allow. A relaxation has settled once its forces are under 0.12 eV/Å and the next step promises under 0.03 eV, or once they are under 0.35 eV/Å and two steps have gained under 0.03 eV.", "check_against_measurements": {"summary": "This method failed its comparison with measurements on such contacts. Against published barriers of 12 compound contacts on Si and Ge, half of them sputtered nitrides and most with one reading, it was 0.30 eV off (root mean square). The difference between two contacts was 0.36 eV off, which is worse than the 0.26 eV of predicting none, and had the right sign in only 7 of 18 pairs that differ by 0.2 eV or more. Three of the nitrides, including the worst miss, had an amorphous layer at the interface, which the calculation lacks, but it fails without them too. SiGe and interface energies are unchecked. So these values are this method's, and aren't known to be a real contact's.", "properties": {}}, "notes": ["every interface is clean and at 0 K; the search lets the outer 3 to 4 Å of each crystal mix, which for a reactive metal can take up most or all of the contact, as that may be only 11 Å thick", "the search is short and can miss the lowest arrangement, and the barriers have no image lowering or band bending", "the k-mesh is shifted to leave out the zone's centre, so states at a band's very edge aren't sampled; a negative barrier means that the Fermi level lies in the band, and its size is rough", "VASP supplied the band edges' small steps from the k-mesh to the true extrema, and the spin–orbit shift", "SiGe is an ordered crystal, which stands for the alloy with equal parts"], "electron_barrier_eV": 0.8, "hole_barrier_eV": 0.23, "hse06_band_gap_eV": 1.03, "interface_energy_J_per_m2": 0.86, "interface_energy_with_no_reservoir_J_per_m2": 1.4, "values_are": "means over the cells", "cells_without_a_result": 0, "barrier_standard_error_eV": 0.1, "barrier_standard_error_is": "from the 0.14 eV by which such a contact's cells usually scatter", "chemical_potentials_against_the_elements_eV": {"Si": 0.01, "Ge": 0.01, "Pd": -0.66, "Ga": -0.66}, "cells": [{"contact_face": "(110)", "contact_strains_percent": [-2.1, -2.1], "area_angstrom2": 65.2, "formula": "Ga24Ge37Pd30Si36", "electron_barrier_eV": 0.83, "hole_barrier_eV": 0.2, "interface_energy_J_per_m2": 0.85, "rough_electron_barriers_at_the_semiconductors_upper_and_lower_faces_from_the_field_in_its_middle_eV": [0.76, 0.9], "depth_of_the_deepest_atom_whose_bonding_differs_from_the_bulks_angstrom": 3.9, "k_mesh": [4, 4, 1], "largest_force_eV_per_angstrom": 0.037, "relaxation_settled": true, "thickest_mixed_layer_angstrom": 0.9, "contact_atoms": 54, "contact_atoms_over_3.6_angstrom_from_the_semiconductors": 30, "structure_from_the_learned_potential": {"lattice_angstrom": [[3.921, 5.545, 0.0], [-7.841, 5.545, 0.0], [4.25, 0.744, 35.913]], "species": ["Pd", "Pd", "Ga", "Ga", "Ga", "Ga", "Ga", "Ga", "Pd", "Ga", "Ga", "Pd", "Pd", "Pd", "Pd", "Pd", "Ge", "Si", "Pd", "Si", "Si", "Si", "Ge", "Ge", "Ge", "Ge", "Si", "Ge", "Ge", "Si", "Si", "Si", "Si", "Si", "Ge", "Ge", "Ge", "Si", "Si", "Si", "Ge", "Ge", "Ge", "Si", "Si", "Si", "Ge", "Ge", "Ge", "Si", "Si", "Si", "Ge", "Ge", "Ge", "Si", "Si", "Si", "Ge", "Ge", "Ge", "Si", "Si", "Si", "Ge", "Ge", "Ge", "Si", "Si", "Si", "Ge", "Ge", "Ge", "Ge", "Ge", "Ge", "Si", "Si", "Si", "Si", "Ge", "Si", "Si", "Ge", "Ge", "Ge", "Ge", "Si", "Ge", "Pd", "Pd", "Si", "Pd", "Pd", "Pd", "Pd", "Ga", "Pd", "Ga", "Ga", "Ga", "Ga", "Ga", "Ga", "Ga", "Pd", "Pd", "Pd", "Pd", "Pd", "Pd", "Pd", "Pd", "Ga", "Ga", "Ga", "Ga", "Ga", "Ga", "Ga", "Ga", "Pd", "Pd", "Pd", "Pd", "Pd", "Pd"], "cartesian_positions_angstrom": [[0.024, 5.707, -14.761], [-3.879, 8.447, -14.709], [-3.921, 10.977, -14.716], [0.037, 8.252, -14.559], [1.603, 3.723, -14.139], [-2.3, 6.379, -13.943], [-1.353, 3.724, -13.843], [-5.284, 6.396, -13.504], [0.102, 1.781, -13.053], [-2.117, 9.252, -12.998], [1.712, 6.355, -12.901], [-3.602, 4.464, -12.411], [-4.462, 10.066, -12.188], [-0.535, 7.255, -12.153], [-3.465, 7.315, -11.952], [0.286, 4.391, -11.947], [-5.889, 8.152, -11.499], [-1.795, 3.072, -11.471], [-1.989, 9.464, -10.548], [-3.903, 5.388, -10.089], [3.859, 5.414, -9.972], [0.047, 5.576, -9.934], [-1.958, 6.907, -9.877], [-1.912, 1.434, -9.674], [-5.905, 6.702, -9.584], [-3.886, 4.16, -7.932], [-1.97, 8.331, -7.924], [0.028, 4.2, -7.895], [-3.964, 9.683, -7.898], [1.942, 2.737, -7.785], [-1.92, 2.812, -7.761], [-3.912, 5.529, -5.926], [-7.849, 5.512, -5.906], [0.004, 5.549, -5.9], [-1.958, 6.946, -5.912], [-5.886, 6.901, -5.845], [1.974, 6.924, -5.852], [-1.96, 8.317, -3.921], [-5.881, 8.317, -3.921], [-1.96, 2.772, -3.921], [-3.921, 4.158, -3.921], [-3.921, 9.703, -3.921], [0.0, 4.158, -3.921], [-3.921, 5.545, -1.96], [0.0, 0.0, -1.96], [0.0, 5.545, -1.96], [-1.96, 6.931, -1.96], [-5.881, 6.931, -1.96], [1.96, 6.931, -1.96], [-1.96, 8.317, 0.0], [-5.881, 8.317, 0.0], [-1.96, 2.772, 0.0], [-3.921, 4.158, 0.0], [-3.921, 9.703, 0.0], [0.0, 4.158, 0.0], [-3.921, 5.545, 1.96], [-7.841, 5.545, 1.96], [0.0, 5.545, 1.96], [-1.96, 6.931, 1.96], [-5.881, 6.931, 1.96], [1.96, 6.931, 1.96], [-1.96, 8.317, 3.921], [1.96, 2.772, 3.921], [-1.96, 2.772, 3.921], [-3.921, 4.158, 3.921], [-3.921, 9.703, 3.921], [0.0, 4.158, 3.921], [-3.915, 5.545, 5.896], [-7.858, 5.525, 5.899], [0.001, 5.572, 5.839], [-1.96, 6.955, 5.919], [-5.892, 6.91, 5.879], [1.966, 6.945, 5.895], [-0.001, 4.175, 7.76], [-3.953, 9.648, 7.851], [-3.906, 4.17, 7.871], [-1.945, 2.788, 7.867], [-5.914, 8.278, 7.851], [-1.963, 8.325, 7.925], [-0.016, 5.702, 9.585], [-5.93, 6.789, 9.757], [-3.845, 5.587, 9.827], [-3.981, 10.982, 9.832], [-1.914, 1.44, 9.865], [-1.954, 7.09, 10.011], [0.037, 4.23, 11.398], [-3.665, 4.065, 11.707], [1.277, 2.246, 11.831], [-3.733, 10.016, 12.077], [-1.703, 2.527, 12.12], [-1.864, 8.21, 12.294], [0.161, 7.072, 12.795], [1.748, 5.247, 13.128], [-1.231, 5.232, 13.377], [-4.927, 8.223, 13.42], [0.429, 0.955, 13.717], [-3.484, 6.294, 13.92], [-3.655, 3.718, 14.131], [0.364, 3.419, 14.246], [-6.035, 4.406, 14.521], [-1.906, 1.704, 14.779], [-1.103, 7.258, 15.192], [2.932, 4.539, 15.258], [-5.76, 7.156, 15.72], [-1.896, 4.485, 15.882], [0.494, 5.313, 15.931], [-3.404, 8.079, 15.891], [-0.195, 2.506, 16.59], [-4.158, 5.298, 16.605], [-7.067, 5.303, 16.856], [-3.172, 2.513, 16.878], [2.308, 3.656, 17.61], [-1.61, 6.437, 17.657], [2.303, 6.208, 17.674], [-1.614, 8.963, 17.634], [-0.043, 4.443, 18.331], [-3.949, 7.216, 18.297], [0.94, 1.674, 18.725], [-2.955, 4.436, 18.755], [-3.819, 9.975, 19.334], [0.098, 7.253, 19.419], [-1.424, 2.522, 19.483], [-5.353, 5.282, 19.39], [1.702, 5.319, 20.075], [-2.176, 8.045, 20.137], [-5.158, 8.047, 20.398], [-1.186, 5.284, 20.514]]}, "structure_relaxed_in_r2scan": {"lattice_angstrom": [[3.921, 5.545, 0.0], [-7.841, 5.545, 0.0], [4.252, 0.762, 35.936]], "species": ["Pd", "Pd", "Ga", "Ga", "Ga", "Ga", "Ga", "Ga", "Pd", "Ga", "Ga", "Pd", "Pd", "Pd", "Pd", "Pd", "Ge", "Si", "Pd", "Si", "Si", "Si", "Ge", "Ge", "Ge", "Ge", "Si", "Ge", "Ge", "Si", "Si", "Si", "Si", "Si", "Ge", "Ge", "Ge", "Si", "Si", "Si", "Ge", "Ge", "Ge", "Si", "Si", "Si", "Ge", "Ge", "Ge", "Si", "Si", "Si", "Ge", "Ge", "Ge", "Si", "Si", "Si", "Ge", "Ge", "Ge", "Si", "Si", "Si", "Ge", "Ge", "Ge", "Si", "Si", "Si", "Ge", "Ge", "Ge", "Ge", "Ge", "Ge", "Si", "Si", "Si", "Si", "Ge", "Si", "Si", "Ge", "Ge", "Ge", "Ge", "Si", "Ge", "Pd", "Pd", "Si", "Pd", "Pd", "Pd", "Pd", "Ga", "Pd", "Ga", "Ga", "Ga", "Ga", "Ga", "Ga", "Ga", "Pd", "Pd", "Pd", "Pd", "Pd", "Pd", "Pd", "Pd", "Ga", "Ga", "Ga", "Ga", "Ga", "Ga", "Ga", "Ga", "Pd", "Pd", "Pd", "Pd", "Pd", "Pd"], "cartesian_positions_angstrom": [[0.01, 5.691, -14.785], [-3.886, 8.437, -14.718], [-3.919, 10.955, -14.706], [0.039, 8.22, -14.589], [1.591, 3.692, -14.134], [-2.298, 6.395, -13.984], [-1.361, 3.678, -13.864], [-5.285, 6.407, -13.529], [0.094, 1.751, -13.037], [-2.109, 9.268, -13.003], [1.707, 6.306, -12.956], [-3.602, 4.472, -12.388], [-4.418, 10.069, -12.154], [-0.512, 7.247, -12.172], [-3.458, 7.295, -11.97], [0.214, 4.374, -11.963], [-5.903, 8.181, -11.499], [-1.819, 3.006, -11.496], [-1.968, 9.397, -10.56], [-3.927, 5.4, -10.086], [3.894, 5.401, -9.938], [0.039, 5.547, -9.92], [-1.962, 6.9, -9.856], [-1.903, 1.397, -9.675], [-5.903, 6.754, -9.572], [-3.889, 4.158, -7.92], [-1.967, 8.342, -7.89], [0.019, 4.196, -7.873], [-3.954, 9.693, -7.859], [1.949, 2.752, -7.745], [-1.921, 2.798, -7.764], [-3.911, 5.54, -5.92], [-7.85, 5.533, -5.884], [0.004, 5.554, -5.894], [-1.954, 6.944, -5.905], [-5.887, 6.904, -5.831], [1.968, 6.928, -5.845], [-1.96, 8.317, -3.921], [-5.881, 8.317, -3.921], [-1.96, 2.772, -3.921], [-3.921, 4.158, -3.921], [-3.921, 9.703, -3.921], [0.0, 4.158, -3.921], [-3.921, 5.545, -1.96], [0.0, 0.0, -1.96], [0.0, 5.545, -1.96], [-1.96, 6.931, -1.96], [-5.881, 6.931, -1.96], [1.96, 6.931, -1.96], [-1.96, 8.317, 0.0], [-5.881, 8.317, 0.0], [-1.96, 2.772, 0.0], [-3.921, 4.158, 0.0], [-3.921, 9.703, 0.0], [0.0, 4.158, 0.0], [-3.921, 5.545, 1.96], [-7.841, 5.545, 1.96], [0.0, 5.545, 1.96], [-1.96, 6.931, 1.96], [-5.881, 6.931, 1.96], [1.96, 6.931, 1.96], [-1.96, 8.317, 3.921], [1.96, 2.772, 3.921], [-1.96, 2.772, 3.921], [-3.921, 4.158, 3.921], [-3.921, 9.703, 3.921], [0.0, 4.158, 3.921], [-3.916, 5.551, 5.891], [-7.856, 5.529, 5.894], [0.002, 5.564, 5.838], [-1.955, 6.953, 5.917], [-5.893, 6.915, 5.876], [1.964, 6.941, 5.888], [-0.0, 4.171, 7.757], [-3.94, 9.653, 7.841], [-3.904, 4.173, 7.861], [-1.946, 2.788, 7.851], [-5.905, 8.286, 7.839], [-1.954, 8.327, 7.916], [-0.008, 5.693, 9.592], [-5.92, 6.803, 9.745], [-3.847, 5.583, 9.834], [-3.976, 10.987, 9.823], [-1.911, 1.439, 9.84], [-1.944, 7.087, 10.009], [0.063, 4.218, 11.408], [-3.692, 4.035, 11.686], [1.288, 2.251, 11.817], [-3.746, 10.041, 12.074], [-1.711, 2.526, 12.082], [-1.914, 8.173, 12.318], [0.157, 7.109, 12.763], [1.745, 5.273, 13.142], [-1.194, 5.26, 13.36], [-4.895, 8.223, 13.386], [0.43, 0.948, 13.697], [-3.441, 6.308, 13.94], [-3.68, 3.75, 14.119], [0.357, 3.415, 14.234], [-6.043, 4.431, 14.537], [-1.896, 1.751, 14.74], [-1.081, 7.275, 15.2], [2.916, 4.531, 15.27], [-5.762, 7.158, 15.719], [-1.879, 4.47, 15.873], [0.486, 5.318, 15.916], [-3.415, 8.073, 15.869], [-0.183, 2.487, 16.607], [-4.144, 5.288, 16.6], [-7.055, 5.284, 16.84], [-3.157, 2.515, 16.865], [2.295, 3.67, 17.606], [-1.617, 6.462, 17.62], [2.288, 6.206, 17.665], [-1.608, 8.964, 17.641], [-0.059, 4.465, 18.306], [-3.956, 7.213, 18.278], [0.932, 1.665, 18.733], [-2.965, 4.441, 18.759], [-3.825, 9.961, 19.34], [0.095, 7.234, 19.393], [-1.444, 2.517, 19.492], [-5.378, 5.267, 19.41], [1.702, 5.286, 20.09], [-2.156, 8.024, 20.162], [-5.138, 8.018, 20.374], [-1.183, 5.262, 20.517]]}}, {"contact_face": "(110)", "contact_strains_percent": [-2.1, -2.1], "area_angstrom2": 65.2, "formula": "Ga24Ge40Pd31Si42", "electron_barrier_eV": 0.78, "hole_barrier_eV": 0.26, "interface_energy_J_per_m2": 0.87, "k_mesh": [4, 4, 1], "largest_force_eV_per_angstrom": 0.065, "relaxation_settled": true, "thickest_mixed_layer_angstrom": 0.2, "contact_atoms": 55, "contact_atoms_over_3.6_angstrom_from_the_semiconductors": 30, "structure_from_the_learned_potential": {"lattice_angstrom": [[3.921, 5.545, 0.0], [-7.841, 5.545, 0.0], [-3.365, 3.256, 39.036]], "species": ["Ga", "Ga", "Ga", "Ga", "Ga", "Ga", "Pd", "Pd", "Pd", "Pd", "Pd", "Pd", "Pd", "Si", "Pd", "Si", "Ge", "Si", "Ge", "Si", "Ge", "Ge", "Ge", "Si", "Si", "Si", "Si", "Si", "Ge", "Ge", "Ge", "Si", "Si", "Si", "Ge", "Ge", "Ge", "Si", "Si", "Si", "Ge", "Ge", "Ge", "Si", "Si", "Si", "Ge", "Ge", "Ge", "Si", "Si", "Si", "Ge", "Ge", "Ge", "Si", "Si", "Si", "Ge", "Ge", "Ge", "Si", "Si", "Si", "Ge", "Ge", "Ge", "Si", "Si", "Si", "Ge", "Ge", "Ge", "Ge", "Si", "Ge", "Si", "Si", "Ge", "Si", "Ge", "Ge", "Si", "Ge", "Si", "Si", "Ge", "Ge", "Si", "Ge", "Si", "Si", "Ge", "Si", "Ge", "Pd", "Si", "Pd", "Pd", "Pd", "Pd", "Pd", "Ga", "Ga", "Pd", "Ga", "Ga", "Ga", "Ga", "Ga", "Pd", "Pd", "Ga", "Pd", "Pd", "Pd", "Pd", "Pd", "Pd", "Ga", "Ga", "Ga", "Ga", "Ga", "Ga", "Ga", "Ga", "Pd", "Pd", "Pd", "Pd", "Pd", "Pd", "Pd", "Pd", "Ga", "Ga"], "cartesian_positions_angstrom": [[2.435, 6.692, -15.354], [-1.485, 9.456, -15.33], [-2.462, 3.908, -14.982], [-6.35, 6.634, -14.713], [2.317, 3.944, -14.266], [-1.647, 6.606, -14.125], [-0.046, 3.058, -14.189], [-4.028, 5.828, -14.146], [-3.225, 8.639, -13.657], [0.668, 5.795, -13.487], [-0.221, 8.462, -13.306], [-0.423, 0.421, -13.184], [-1.869, 4.468, -12.567], [-1.993, 2.049, -12.27], [-5.888, 7.771, -12.203], [0.4, 4.012, -11.884], [-4.362, 4.989, -11.841], [-1.932, 8.588, -11.592], [-4.202, 9.54, -11.525], [0.052, 5.415, -9.934], [1.943, 6.92, -9.894], [-5.925, 6.994, -9.846], [-1.846, 6.949, -9.829], [-3.953, 11.088, -9.735], [-3.891, 5.722, -9.672], [-1.968, 2.757, -7.91], [-1.915, 8.318, -7.846], [1.932, 2.779, -7.852], [-0.014, 4.159, -7.872], [-3.892, 4.177, -7.837], [-3.916, 9.67, -7.805], [-3.91, 5.558, -5.874], [-7.841, 5.54, -5.874], [-0.004, 5.538, -5.899], [-1.944, 6.941, -5.878], [-5.884, 6.933, -5.89], [1.959, 6.934, -5.91], [-1.96, 8.317, -3.921], [-5.881, 8.317, -3.921], [-1.96, 2.772, -3.921], [-3.921, 4.158, -3.921], [-3.921, 9.703, -3.921], [0.0, 4.158, -3.921], [-3.921, 5.545, -1.96], [0.0, 0.0, -1.96], [0.0, 5.545, -1.96], [-1.96, 6.931, -1.96], [-5.881, 6.931, -1.96], [1.96, 6.931, -1.96], [-1.96, 8.317, 0.0], [-5.881, 8.317, 0.0], [-1.96, 2.772, 0.0], [-3.921, 4.158, 0.0], [-3.921, 9.703, 0.0], [0.0, 4.158, 0.0], [-3.921, 5.545, 1.96], [-7.841, 5.545, 1.96], [0.0, 5.545, 1.96], [-1.96, 6.931, 1.96], [-5.881, 6.931, 1.96], [1.96, 6.931, 1.96], [-1.96, 8.317, 3.921], [1.96, 2.772, 3.921], [-1.96, 2.772, 3.921], [-3.921, 4.158, 3.921], [-3.921, 9.703, 3.921], [0.0, 4.158, 3.921], [-3.917, 5.529, 5.916], [-7.852, 5.535, 5.901], [-0.002, 5.55, 5.86], [-1.961, 6.934, 5.887], [-5.88, 6.915, 5.889], [1.956, 6.932, 5.868], [0.007, 4.142, 7.791], [-1.967, 8.339, 7.842], [-3.937, 9.688, 7.874], [-1.956, 2.769, 7.826], [-5.894, 8.28, 7.868], [-3.919, 4.181, 7.929], [-0.005, 5.574, 9.696], [2.001, 6.881, 9.743], [-1.959, 6.957, 9.785], [-3.911, 10.978, 9.906], [-5.951, 6.938, 9.883], [-3.946, 5.605, 9.923], [-1.916, 2.835, 11.605], [-0.062, 4.33, 11.72], [-3.872, 4.163, 11.862], [1.83, 2.798, 11.858], [-3.897, 9.526, 11.917], [-1.77, 8.1, 11.904], [-0.597, 6.298, 13.169], [1.737, 7.049, 13.553], [3.431, 5.334, 13.877], [1.06, 1.78, 13.946], [-1.51, 9.112, 14.191], [-3.192, 4.522, 14.28], [-0.87, 3.54, 14.832], [-4.728, 6.318, 15.02], [-1.786, 6.268, 15.18], [2.191, 3.603, 15.268], [-3.27, 2.372, 15.784], [-3.302, 8.198, 15.848], [0.582, 5.386, 15.928], [-7.253, 5.166, 16.004], [-0.955, 1.631, 16.59], [-4.884, 4.343, 16.631], [-1.928, 4.348, 17.064], [-5.843, 7.172, 17.089], [-1.055, 7.182, 17.642], [-3.416, 6.327, 17.721], [0.447, 3.554, 17.758], [2.839, 4.383, 17.73], [1.202, 6.325, 18.419], [-2.71, 9.093, 18.459], [-3.672, 3.549, 18.748], [0.233, 0.784, 18.762], [-1.317, 5.182, 19.478], [-5.236, 7.955, 19.484], [-1.32, 2.647, 19.549], [-5.22, 5.421, 19.499], [1.008, 4.394, 20.172], [-2.894, 7.152, 20.148], [0.035, 7.153, 20.585], [-3.88, 9.933, 20.602], [-3.005, 4.372, 21.251], [0.892, 1.61, 21.233], [2.429, 6.32, 21.281], [-1.489, 9.09, 21.262], [-0.743, 3.548, 22.039], [-4.645, 6.31, 21.96], [-1.72, 6.319, 22.303], [2.191, 3.554, 22.311], [-3.276, 2.422, 23.003], [-7.199, 5.154, 23.014], [0.646, 5.41, 23.049], [-3.278, 8.184, 23.057]]}, "structure_relaxed_in_r2scan": {"lattice_angstrom": [[3.921, 5.545, 0.0], [-7.841, 5.545, 0.0], [-3.336, 3.273, 39.061]], "species": ["Ga", "Ga", "Ga", "Ga", "Ga", "Ga", "Pd", "Pd", "Pd", "Pd", "Pd", "Pd", "Pd", "Si", "Pd", "Si", "Ge", "Si", "Ge", "Si", "Ge", "Ge", "Ge", "Si", "Si", "Si", "Si", "Si", "Ge", "Ge", "Ge", "Si", "Si", "Si", "Ge", "Ge", "Ge", "Si", "Si", "Si", "Ge", "Ge", "Ge", "Si", "Si", "Si", "Ge", "Ge", "Ge", "Si", "Si", "Si", "Ge", "Ge", "Ge", "Si", "Si", "Si", "Ge", "Ge", "Ge", "Si", "Si", "Si", "Ge", "Ge", "Ge", "Si", "Si", "Si", "Ge", "Ge", "Ge", "Ge", "Si", "Ge", "Si", "Si", "Ge", "Si", "Ge", "Ge", "Si", "Ge", "Si", "Si", "Ge", "Ge", "Si", "Ge", "Si", "Si", "Ge", "Si", "Ge", "Pd", "Si", "Pd", "Pd", "Pd", "Pd", "Pd", "Ga", "Ga", "Pd", "Ga", "Ga", "Ga", "Ga", "Ga", "Pd", "Pd", "Ga", "Pd", "Pd", "Pd", "Pd", "Pd", "Pd", "Ga", "Ga", "Ga", "Ga", "Ga", "Ga", "Ga", "Ga", "Pd", "Pd", "Pd", "Pd", "Pd", "Pd", "Pd", "Pd", "Ga", "Ga"], "cartesian_positions_angstrom": [[2.43, 6.708, -15.375], [-1.509, 9.414, -15.351], [-2.487, 3.895, -15.009], [-6.366, 6.631, -14.699], [2.315, 3.955, -14.286], [-1.664, 6.592, -14.138], [-0.019, 3.068, -14.189], [-4.034, 5.802, -14.208], [-3.254, 8.595, -13.63], [0.634, 5.796, -13.462], [-0.256, 8.462, -13.318], [-0.468, 0.435, -13.197], [-1.91, 4.433, -12.595], [-2.037, 2.038, -12.247], [-5.96, 7.773, -12.143], [0.337, 4.047, -11.869], [-4.458, 5.038, -11.905], [-1.946, 8.582, -11.589], [-4.239, 9.561, -11.548], [0.077, 5.435, -9.885], [1.979, 6.925, -9.865], [-5.878, 6.979, -9.804], [-1.841, 6.955, -9.814], [-3.92, 11.077, -9.719], [-3.864, 5.684, -9.692], [-1.946, 2.763, -7.885], [-1.904, 8.325, -7.828], [1.948, 2.788, -7.828], [0.002, 4.166, -7.843], [-3.874, 4.174, -7.832], [-3.901, 9.671, -7.784], [-3.897, 5.556, -5.876], [-7.832, 5.542, -5.861], [0.008, 5.547, -5.882], [-1.935, 6.941, -5.872], [-5.871, 6.926, -5.883], [1.97, 6.936, -5.901], [-1.96, 8.317, -3.921], [-5.881, 8.317, -3.921], [-1.96, 2.772, -3.921], [-3.921, 4.158, -3.921], [-3.921, 9.703, -3.921], [0.0, 4.158, -3.921], [-3.921, 5.545, -1.96], [0.0, 0.0, -1.96], [0.0, 5.545, -1.96], [-1.96, 6.931, -1.96], [-5.881, 6.931, -1.96], [1.96, 6.931, -1.96], [-1.96, 8.317, 0.0], [-5.881, 8.317, 0.0], [-1.96, 2.772, 0.0], [-3.921, 4.158, 0.0], [-3.921, 9.703, 0.0], [0.0, 4.158, 0.0], [-3.921, 5.545, 1.96], [-7.841, 5.545, 1.96], [0.0, 5.545, 1.96], [-1.96, 6.931, 1.96], [-5.881, 6.931, 1.96], [1.96, 6.931, 1.96], [-1.96, 8.317, 3.921], [1.96, 2.772, 3.921], [-1.96, 2.772, 3.921], [-3.921, 4.158, 3.921], [-3.921, 9.703, 3.921], [0.0, 4.158, 3.921], [-3.92, 5.527, 5.912], [-7.856, 5.534, 5.896], [-0.003, 5.55, 5.855], [-1.964, 6.932, 5.882], [-5.885, 6.913, 5.883], [1.953, 6.933, 5.866], [0.002, 4.142, 7.777], [-1.978, 8.334, 7.834], [-3.948, 9.683, 7.863], [-1.955, 2.764, 7.822], [-5.903, 8.278, 7.852], [-3.926, 4.166, 7.922], [-0.009, 5.565, 9.68], [1.99, 6.88, 9.745], [-1.973, 6.933, 9.765], [-3.929, 10.966, 9.892], [-5.969, 6.921, 9.853], [-3.97, 5.593, 9.901], [-1.924, 2.848, 11.588], [-0.056, 4.326, 11.694], [-3.881, 4.159, 11.857], [1.815, 2.764, 11.822], [-3.911, 9.502, 11.908], [-1.775, 8.086, 11.872], [-0.562, 6.294, 13.157], [1.762, 7.078, 13.544], [3.412, 5.326, 13.854], [1.018, 1.824, 13.978], [-1.455, 9.035, 14.13], [-3.199, 4.531, 14.322], [-0.829, 3.529, 14.896], [-4.729, 6.327, 14.994], [-1.78, 6.259, 15.151], [2.208, 3.628, 15.262], [-3.227, 2.377, 15.786], [-3.272, 8.2, 15.846], [0.577, 5.399, 15.964], [-7.221, 5.171, 15.952], [-0.942, 1.604, 16.593], [-4.877, 4.324, 16.614], [-1.922, 4.37, 17.098], [-5.832, 7.165, 17.088], [-1.045, 7.185, 17.63], [-3.399, 6.344, 17.7], [0.464, 3.555, 17.75], [2.846, 4.402, 17.724], [1.207, 6.344, 18.441], [-2.718, 9.118, 18.459], [-3.685, 3.554, 18.734], [0.228, 0.799, 18.744], [-1.303, 5.188, 19.478], [-5.232, 7.94, 19.457], [-1.32, 2.669, 19.565], [-5.191, 5.43, 19.499], [1.005, 4.384, 20.167], [-2.887, 7.168, 20.134], [0.05, 7.171, 20.599], [-3.863, 9.938, 20.608], [-2.996, 4.383, 21.248], [0.904, 1.624, 21.229], [2.453, 6.324, 21.276], [-1.463, 9.129, 21.283], [-0.761, 3.567, 22.081], [-4.642, 6.341, 21.984], [-1.727, 6.348, 22.269], [2.185, 3.582, 22.289], [-3.258, 2.415, 23.02], [-7.191, 5.152, 23.024], [0.643, 5.428, 23.06], [-3.276, 8.2, 23.065]]}}], "notes_on_the_results": {"notes": ["the search could add or remove atoms at the chemical potentials given, as if from a reservoir, and the interface energy includes what that gained; had the two crystals been their only source, with pure elements left over, the same cells would give 1.40 J/m², or less if those elements reacted in turn"]}, "run_times": ["structure search with the learned potential PET-MAD, 2 runs (127 to 137 atoms): 904 to 1,165 s each on 16 vCPUs (AMD EPYC).", "r²SCAN relaxation in our DFT code, 2 runs (127 to 137 atoms): 162 to 174 s each on 16 vCPUs (Intel Xeon).", "r²SCAN single point in our DFT code (127 atoms): 566 s on 16 vCPUs (AMD EPYC).", "r²SCAN single point in our DFT code (137 atoms): 274 s on 16 vCPUs (AMD EPYC)."]}